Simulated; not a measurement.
{"formula": "Ba2RhRuO6", "space_group": "C2/m", "property": "Mössbauer parameters", "of": {"nucleus": "99Ru"}, "method": {"name": "r²SCAN", "program": "dft", "known_error": "In our tests its isomer shifts missed 11 measured ones by 0.06 mm/s on average, of a range of 1.9."}, "notes": ["The parameters are for atoms at rest. Velocities are for the γ ray of 89.4 keV. The coupling is eQVzz, for the excited level's tabulated quadrupole moment Q of +231 mb (Stone, IAEA, INDC(NDS)-0833, 2021).", "The hyperfine field rests on the calculated magnetic order, leaves out its orbital and dipolar parts, which can be as large, and isn't given as a value. In our tests on two oxides, with parallel spins, it was 0.9 and 2.9 times the measured one.", "The isomer shift is against Ru metal, from the density at the nucleus by a straight line that is fitted to the measured shifts of 11 sites. Four of those are complex ions, which we calculated in salts of our own choice. We haven't compared this nucleus's calculated couplings with measured ones.", "The gradients are those of the magnetic state, whose order, uneven filling of the orbitals or slight distortion can give a site a gradient or an asymmetry that the structure's symmetry forbids.", "The gradient at Ru depends on how its open d shell is filled, which spin–orbit coupling, left out here, can change. In our tests on four salts of Fe with nearly degenerate d orbitals, the splittings were mostly 1.6 to 3 times too large.", "The remaining notes are on the crystal's structure and ground state.", "Without a U, r²SCAN can turn an insulating oxide or halide with moments into a metal.", "r²SCAN can give a metal moments that are too large, or that the real one lacks, and can choose the wrong order."], "caution": "Some of these results are doubtful; see the notes after them.", "structure": {"cell": {"a": 9.84, "b": 5.678, "c": 5.701, "beta": 125.38}, "sites": [["Ba", "4i", 0.2502, 0, 0.7501], ["Rh", "2a", 0, 0, 0], ["Ru", "2d", 0, 0.5, 0.5], ["O", "4i", 0.2551, 0, 0.2295], ["O", "8j", 0.0134, 0.2548, 0.2687]], "relaxed_in": "r²SCAN", "starting_structure": "a calculated one from the Alexandria database"}, "values": {"sites": {"Ru": {"isomer_shift_mm_per_s": -0.17, "quadrupole_coupling_mm_per_s": 0.03, "contact_hyperfine_field_T": null}}}, "ground_state": {"method": "r²SCAN", "program": "dft", "energy_above_hull_meV_per_atom": 45, "magnetic_order": "ferromagnetic"}, "notes_on_the_results": {"notes": ["At Ru, a coarser mesh of k-points changes the quadrupole coupling by 0.01 mm/s.", "So its gradient, in 10²¹ V/m², isn't given as a value: Vzz = +0.40 at 50° to its shortest bond (to O) and η = 0.76.", "At Ru the calculation gives a contact hyperfine field of −43.9 T, counted as positive along the crystal's net spin moment.", "By Löwdin's projections, Ru's d orbitals hold 6.08 electrons, and dxy + dx²−y² − (dxz + dyz)/2 − dz² is +0.01, with z along the axis of Vzz. These counts move charge from anions to cations, so they compare only between sites with like neighbours, and to about 0.03 electron. A positive imbalance makes Vzz more positive, but uneven p orbitals, which aren't counted, often outweigh it.", "The remaining notes are on the crystal's structure and ground state.", "The ground state leaves out spin–orbit coupling, which is strong on Ru, and can change or remove the moments, and with them the order and any gap."]}, "run_times": {"this_property": ["r²SCAN single point with electric field gradients, 2 runs (10 atoms, spin-polarised): 62 s (11×11×11 k-mesh) and 3.2 min (3,072 k-points) on 16 vCPUs (Intel Xeon).", "r²SCAN single point (10 atoms, 720 k-points, spin-polarised): 45 s on 16 vCPUs (Intel Xeon).", "Together these used 80 vCPU-minutes."]}}